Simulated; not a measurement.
{"formula": "In4Se3", "space_group": "Pnnm", "property": "sound speeds, the Debye temperature, and rough estimates of the thermal conductivity", "method": {"name": "Christoffel's equation for sound, starting from the crystal as relaxed in SCAN", "program": "VASP 6.6.1", "in_general": "The elastic constants, from strained cells in the ground state's own method, give the speeds and the Debye temperature. Cahill's model gives the conductivity of a glass, and Slack's formula a rough one for the crystal, with no scattering calculated and the anharmonicity guessed from Poisson's ratio. In our test on 51 measured crystals, with r²SCAN's elastic constants, Slack's was typically off by a factor of 2.6, either way. The ground state's own program gives the stresses. Our own scripts fit the elastic constants to them, and apply the published formulas."}, "values": {"longitudinal_sound_speed_of_a_polycrystal_in_km/s": null, "shear_sound_speed_of_a_polycrystal_in_km/s": null, "Debye_mean_of_the_sound_speeds_in_km/s": null, "highest_sound_speed_in_any_direction_in_km/s": null, "lowest_sound_speed_in_any_direction_in_km/s": null, "acoustic_impedance_of_a_polycrystal_in_MRayl": null, "Debye_temperature_from_the_elastic_constants_in_K": null, "least_lattice_thermal_conductivity_at_300_K_by_Cahill's_model_in_W/(m_K)": null, "lattice_thermal_conductivity_at_300_K_by_Slack's_formula_in_W/(m_K)": null}, "structure": {"cell": {"a": 12.434, "b": 15.645, "c": 4.096}, "sites": [["In", "4g", 0.0289, 0.1902, 0], ["In", "4g", 0.11, 0.4268, 0], ["In", "4g", 0.1439, 0.0394, 0], ["In", "4g", 0.1589, 0.7123, 0], ["Se", "4g", 0.3453, 0.4328, 0], ["Se", "4g", 0.3485, 0.1007, 0], ["Se", "4g", 0.3584, 0.7732, 0]], "relaxed_in": "SCAN", "starting_structure": "a calculated one from the Materials Project"}, "notes_on_the_results": {"notes": ["Sound, from the elastic constants by VASP's SCAN: not settled, since a strained cell's calculation failed."]}, "run_times": {"this_calculation": ["The learned potential PET-OMat, finite-difference Hessian to precondition DFT's relaxation (28 atoms): 15 s on 4 vCPUs (Intel Xeon).", "VASP, SCAN relaxation in a fixed cell for the elastic constants, unfinished (28 atoms, 280 k-points): 10 h on 32 vCPUs (Intel Xeon).", "Together these used 333 vCPU-hours."]}}